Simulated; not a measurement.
{"formula": "Mn13Fe3O32", "space_group": "C2/m", "property": "Bader charges", "method": {"name": "r²SCAN+U (U = 1.7 eV on Mn and 2.5 eV on Fe), with Bader's analysis of the density", "program": "our DFT code", "known_error": "In our tests on over 100 crystals, our DFT code's and VASP's mean charges of an element differed by 0.01 e in the median, and by about 0.3 e at most, in perchlorates, where our DFT code's match a calculation with all the electrons."}, "notes": ["A Bader charge is not an oxidation state: in a salt it's usually smaller, and in an alloy it also counts how the atoms share the space.", "Our own script averages the atoms' charges, and gives any maximum of the density on a bond between two like atoms of a non-metal or metalloid to those atoms.", "The remaining notes are on the crystal's structure and ground state.", "In our tests on oxides, the gap in r²SCAN with a U missed measured ones by 0.5 eV on average, and was about as often too wide as too narrow.", "r²SCAN+U can choose the wrong magnetic order, or give one to a crystal that really has none."], "structure": {"cell": {"a": 11.37, "b": 11.41, "c": 9.89, "beta": 125.5}, "sites": [["Mn", "2a", 0, 0, 0], ["Mn", "4f", 0.25, 0.25, 0.5], ["Mn", "4i", 0.2509, 0, 0.0008], ["Mn", "8j", 0.2513, 0.1252, 0.2506], ["Mn", "8j", 0.2501, 0.1249, 0.7502], ["Fe", "2b", 0, 0.5, 0], ["Fe", "4h", 0, 0.2495, 0.5], ["O", "4i", 0.1329, 0, 0.236], ["O", "4i", 0.1462, 0, 0.7646], ["O", "4i", 0.3553, 0, 0.2368], ["O", "4i", 0.3671, 0, 0.7638], ["O", "8j", 0.1327, 0.1107, 0.0146], ["O", "8j", 0.1306, 0.3902, 0.0135], ["O", "8j", 0.1311, 0.14, 0.5138], ["O", "8j", 0.1305, 0.3595, 0.5132], ["O", "8j", 0.1325, 0.2497, 0.736], ["O", "8j", 0.1463, 0.2498, 0.2641]], "relaxed_in": "r²SCAN+U (U = 1.7 eV on Mn and 2.5 eV on Fe)", "starting_structure": "a calculated one from the Materials Project"}, "values": {"mean_charges_e": {"Mn": 1.99, "Fe": 1.82, "O": -0.98}, "mean_basin_volumes_Å3": {"Mn": 6.8, "Fe": 6.8, "O": 12.9}}, "ground_state": {"method": "r²SCAN+U", "program": "our DFT code", "energy_above_hull_meV_per_atom": 120, "magnetic_order": "ferromagnetic"}, "run_times": {"this_property": ["Our DFT code, r²SCAN+U single point with Bader charges (48 atoms, 75 k-points, spin-polarised): 3.8 min on 16 vCPUs (Intel Xeon)."]}}